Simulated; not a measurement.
{"formula": "Mg3Pt12Ge", "space_group": "P4/mmm", "property": "relaxed structure and formation energy", "method": {"name": "r²SCAN", "program": "our DFT code", "known_error": "On alloys and other crystals with few anions or none in our tests, it missed measured formation enthalpies by 0.05 eV per atom and volumes by 1.5% on average. Its competing phases and elements may have used any of our builds. Put on one zero, their energies agreed within 0.13 meV per atom in nine of ten, but about one magnetic run in fifty ended in another state."}, "notes": ["A learned potential took the relaxation's first steps, and DFT finished it. No distortion of lower symmetry was looked for, except any that an order of spins or orbitals brings, so the crystal may be unstable against one.", "The values with spin–orbit coupling rest on a further run, with no atom moved. All the others leave it out. In our tests on six compounds, our DFT code and VASP differed by 0.01 eV per atom on average in the coupling's effect on the formation energy.", "The hull is built from a list of measured and predicted phases of these elements, in the same method. Most of those were relaxed by a learned potential and then loosely by DFT, which in a few left the potential's cell as it was.", "In our tests the cohesive energies of 22 transition metals missed by 0.4 eV per atom on average, and a compound carries its elements' errors in proportion.", "The states at the Fermi level are averaged over about 0.1 eV.", "A label such as Mg1 counts that element's sites, in the structure's order.", "The formation energy is relative to hcp Mg, fcc Pt and diamond Ge.", "Our list of phases has no other structure of this formula, so none was compared."], "structure": {"cell": {"a": 3.92, "c": 15.767}, "sites": [["Mg", "1a", 0, 0, 0], ["Mg", "2g", 0, 0, 0.2491], ["Pt", "1c", 0.5, 0.5, 0], ["Pt", "1d", 0.5, 0.5, 0.5], ["Pt", "2h", 0.5, 0.5, 0.2503], ["Pt", "4i", 0, 0.5, 0.1249], ["Pt", "4i", 0, 0.5, 0.3749], ["Ge", "1b", 0, 0, 0.5]], "relaxed_in": "r²SCAN", "before_relaxation": {"source": "a calculated one from the Alexandria database", "space_group": "P4/mmm", "cell": {"a": 3.957, "c": 15.899}, "sites": [["Mg", "1a", 0, 0, 0], ["Mg", "2g", 0, 0, 0.2487], ["Pt", "1c", 0.5, 0.5, 0], ["Pt", "1d", 0.5, 0.5, 0.5], ["Pt", "2h", 0.5, 0.5, 0.2501], ["Pt", "4i", 0, 0.5, 0.1247], ["Pt", "4i", 0, 0.5, 0.3746], ["Ge", "1b", 0, 0, 0.5]]}}, "values": {"formation_energy_eV_per_atom": -0.535, "energy_above_hull_meV_per_atom": 21, "cohesive_energy_eV_per_atom": 5.36, "band_gap_eV": 0.0, "states_at_fermi_level_per_eV_per_atom": 0.82, "unenhanced_sommerfeld_coefficient_mJ_per_K2_per_mol_of_atoms": 1.92, "density_g_per_cm3": 17.04, "volume_Å3_per_atom": 15.15, "magnetic_order": "none", "formation_energy_with_spin_orbit_eV_per_atom": -0.502, "band_gap_with_spin_orbit_eV": 0.0, "states_at_fermi_level_with_spin_orbit_per_eV_per_atom": 0.86, "dimensions_of_bonding": 3, "is_polar": false, "nearest_neighbours_Å": {"Mg–Pt": 2.77, "Pt–Ge": 2.77, "Pt–Pt": 2.77}, "neighbours": {"Mg1 and Mg2": "12 Pt at 2.77 to 2.79 Å [cuboctahedron]", "Pt1, Pt3 and Pt4": "4 Mg at 2.77 to 2.78 Å and 8 Pt at 2.77 to 2.78 Å [cuboctahedron]", "Pt2": "4 Ge at 2.77 Å and 8 Pt at 2.78 Å [cuboctahedron]", "Pt5": "8 Pt (4 at 2.77 and 4 at 2.78 Å), 2 Ge at 2.78 Å and 2 Mg at 2.79 Å [cuboctahedron]", "Ge": "12 Pt (4 at 2.77 and 8 at 2.78 Å) [cuboctahedron]"}, "shortest_distances_of_other_pairs_Å": {"Mg–Mg": 3.92, "Ge–Ge": 3.92, "Mg–Ge": 3.96}, "lowest_mixture_of_other_formulas": [{"formula": "MgPt3", "space_group": "Pm-3m", "share_of_atoms": 0.562, "formation_energy_eV_per_atom": -0.625, "structure_is_from": "the Materials Project"}, {"formula": "MgPt7Ge2", "space_group": "I4/mmm", "share_of_atoms": 0.312, "formation_energy_eV_per_atom": -0.514, "structure_is_from": "Alexandria"}, {"formula": "MgPt7", "space_group": "Fm-3m", "share_of_atoms": 0.125, "formation_energy_eV_per_atom": -0.348, "structure_is_from": "the Materials Project"}], "energy_above_that_mixture_meV_per_atom": 21}, "notes_on_the_results": {"notes": ["The relaxed crystal is itself among the listed phases, one from Alexandria.", "No lower state came from starting with parallel or opposed spins."]}, "run_times": {"relaxation_and_ground_state": ["The learned potential PET-MAD, first guess at the structure, which DFT may not use (16 atoms): 9 s on 4 vCPUs (Intel Xeon).", "Our DFT code, r²SCAN single point, 2 runs (16 atoms): 21 s (32 k-points, spin-polarised) and 22 s (243 k-points, light settings) on 4 vCPUs (Intel Xeon).", "Our DFT code, r²SCAN single point, 13 runs (16 atoms): from 6 s to 27 s (both of those: 243 k-points, spin-polarised, light settings) on 16 vCPUs, summing to 3.1 min.", "Our DFT code, r²SCAN relaxation (16 atoms, 196 k-points, 5 steps): 18 s on 16 vCPUs (Intel Xeon).", "Our DFT code, r²SCAN single point with band energies (16 atoms, 196 k-points, bands at 111 k-points): 28 s on 16 vCPUs (Intel Xeon).", "Our DFT code, r²SCAN single point with density of states (16 atoms, 98 k-points, 784-point k-mesh for the density of states): 15 s on 16 vCPUs (Intel Xeon).", "Our DFT code, r²SCAN+SOC single point with density of states (16 atoms, 98 k-points, 784-point k-mesh for the density of states): 67 s on 16 vCPUs (Intel Xeon).", "Together these used 87 vCPU-minutes."]}}